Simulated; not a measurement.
{"material": "amorphous Si₆₇N₃₃ at 2.723 g/cm³", "nominal_atomic_percent": {"N": 33.0, "Si": 67.0}, "how_its_cells_were_made": "Learned potentials (NEPs) cooled 6 melts of about 100 atoms (starting temperature 3100 to 3300 K) at 5.4 to 86 K/ps, at the stated density. Of several coolings of each, the amorphous one of lowest energy was annealed by the learned potential PET-MAD. The amorphous ones were 6 from NEP89. VASP, in r²SCAN+rVV10 without spin, then relaxed each glass's atoms at 0 K. Springs hindered gas molecules from forming while it was hot. The density is an input. So fast a quench leaves far more dangling bonds than a real film has, and the composition may really crystallise or unmix.", "cell": "Number 3 of 6. One cell's values scatter about the glass's.", "atoms_in_the_cell": {"N": 32, "Si": 65}, "structure": {"method": "A learned potential's quench, last relaxed in r²SCAN+rVV10 by our DFT code.", "cubic_cell_side_angstrom": 11.151, "positions_angstrom": {"N": [[10.65, 9.8, 3.08], [5.75, 9.27, 9.48], [0.14, 8.87, 8.71], [1.38, 1.93, 10.5], [9.6, 7.26, 10.14], [8.96, 0.17, 5.04], [10.96, 9.46, 5.87], [4.4, 8.58, 2.5], [3.69, 7.3, 0.22], [1.95, 1.92, 7.69], [8.16, 1.95, 7.0], [4.03, 10.16, 0.32], [2.11, 4.4, 6.68], [2.0, 10.25, 4.5], [6.67, 10.6, 6.84], [10.39, 2.1, 8.68], [10.95, 2.7, 6.07], [2.91, 8.94, 9.37], [1.5, 4.08, 9.4], [5.01, 8.28, 6.83], [1.86, 10.4, 7.4], [9.31, 4.45, 7.42], [2.26, 7.89, 6.07], [1.17, 7.07, 10.57], [3.9, 0.49, 6.15], [0.27, 6.15, 8.04], [3.01, 6.43, 8.52], [7.54, 8.01, 8.04], [4.04, 0.27, 8.87], [9.37, 10.76, 7.84], [2.15, 2.09, 4.8], [1.74, 8.82, 1.64]], "Si": [[3.46, 5.12, 5.81], [10.4, 5.42, 4.47], [3.42, 8.76, 1.15], [8.28, 0.23, 6.66], [4.44, 2.87, 10.98], [8.32, 6.18, 3.86], [5.07, 4.14, 4.38], [7.25, 9.72, 1.57], [9.03, 1.63, 1.69], [10.1, 0.11, 0.22], [10.2, 5.82, 6.86], [10.44, 3.08, 4.41], [7.55, 3.59, 10.28], [1.53, 2.78, 6.27], [0.78, 7.41, 1.11], [9.42, 0.71, 9.21], [8.0, 7.11, 9.47], [5.59, 0.69, 6.16], [10.22, 9.31, 7.44], [7.91, 6.11, 1.59], [6.48, 2.49, 7.33], [5.63, 9.5, 3.27], [8.05, 4.93, 8.53], [2.99, 0.56, 4.66], [0.96, 6.09, 3.02], [8.77, 7.68, 6.87], [4.22, 9.96, 9.78], [6.27, 2.11, 4.07], [7.29, 1.29, 9.91], [9.67, 7.4, 0.75], [11.11, 7.27, 9.35], [6.15, 2.94, 1.66], [5.49, 4.77, 9.94], [4.35, 7.17, 3.49], [2.94, 0.53, 7.57], [3.59, 7.22, 7.03], [9.83, 9.86, 4.61], [8.12, 8.27, 4.76], [4.77, 0.51, 3.26], [5.3, 6.5, 0.38], [5.81, 7.91, 5.25], [6.56, 5.64, 5.32], [6.55, 8.34, 10.83], [1.53, 9.46, 5.97], [5.14, 1.62, 9.15], [9.69, 2.8, 7.26], [1.98, 0.72, 1.91], [1.49, 9.84, 9.0], [2.2, 4.36, 2.02], [1.18, 0.29, 10.94], [2.76, 7.34, 9.95], [5.97, 4.74, 7.51], [6.91, 0.8, 0.96], [8.34, 3.85, 1.27], [6.24, 9.09, 7.82], [1.25, 9.99, 2.9], [0.91, 2.47, 8.98], [9.57, 9.53, 1.66], [8.67, 1.58, 4.01], [4.22, 0.61, 1.02], [1.75, 5.24, 8.18], [4.5, 5.1, 2.28], [2.45, 6.85, 4.64], [2.17, 3.44, 10.9], [1.36, 2.53, 3.27]]}}, "density": {"method": "It's an input.", "g_per_cm3": 2.72}, "pressure": {"method": "The static pressure at that density, in r²SCAN+rVV10 by our DFT code.", "known_error": "It was within 1.5 GPa of VASP's in 19 films. It depends on the quench, and isn't a prediction of a deposited film's stress.", "gpa": 2.1}, "thermal_conductivity": {"method": "Calculated by the harmonic theory of Allen and Feldman, in r²SCAN+rVV10 without spin, by our plane-wave PAW DFT code. That relaxed the cell's atoms again at its volume, to 0.003 eV/Å, and found its force constants by perturbation theory, at 500 eV and the k-point (¼, ¼, ¼). They were interpolated to 4×4×4 wavevectors. The long-ranged forces of the Born charges are left out in this cell, where the filled and empty levels at that k-point, which may be a defect's, lie within 0.5 eV, and the levels there are smeared by 0.05 eV. A mode's diffusivity sums its couplings to the others by the heat flux, and we gave that sum's delta function a Gaussian's standard deviation of 1.4 meV, which is four spacings of the lower half of the modes. The modes have Bose–Einstein statistics, and the structure is frozen at every temperature. Anharmonicity, the long free paths of sound waves, any electrons' heat and a film's interfaces are left out.", "known_error": "It failed its check, and can read far too low. For 17 films of silicon nitride, silicon and carbon at room temperature, it gave a median 0.7 of the measured value, and 0.4 to 1.0 for eight in ten. It told them apart no better than one constant does. Hydrogenated silicon came out at a third of the measured value, and a bulk diamond-like carbon at under a tenth. Three carbon films read 0.8 to 1.5 at room temperature, and 0.4 to 0.9 at 100 K.", "cautions": ["Some of these results are doubtful; see the notes after them."], "at_300_k_w_per_m_k": 0.942, "along_x_y_and_z_at_300_k_w_per_m_k": [0.955, 0.863, 1.01], "by_temperature_w_per_m_k": {"100 K": 0.452, "150 K": 0.66, "200 K": 0.795, "250 K": 0.883, "300 K": 0.942, "400 K": 1.01, "500 K": 1.05, "600 K": 1.07}, "notes_on_the_results": {"cautions": ["In this cell, halving or doubling the Gaussian changes the value at 100 K by 14%."]}}, "run_times": ["r²SCAN+rVV10 relaxation, perturbation theory and Allen–Feldman sums in our DFT code (97 atoms): 472 s on 16 vCPUs (AMD EPYC)."]}